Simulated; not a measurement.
{"formula": "Ac2MnN4", "space_group": "P2_1/m", "property": "orbital make-up of the electronic states", "method": {"name": "r²SCAN, with Löwdin's projections of the states", "program": "our DFT code", "known_error": "In our tests on 61 crystals, our DFT code and VASP agreed within 0.05 eV on a centre and 1 point on a share nine times in ten, but another choice of orbitals often changes a share by 10 to 60% of itself, and typically moves a centre by 0.1 eV, or by 0.3 for an early metal's d and 0.7 for a metal's p."}, "notes": ["Our DFT code projects the states on free atoms' orbitals, made orthogonal by Löwdin's method, and our own script averages over energy, so counts and shares are approximate.", "A shell's centre is the mean energy of the middle 80% of its filled states, over all its element's atoms, and its marks are the means around their 10% and 90% points. Its count includes its share of the bonds, so a formally empty shell has one too.", "What a shell has below the lowest energy that is counted, as in the 2s bands of N, O and F, is left out, so its count can be short.", "Energies are from the Fermi level, and states are counted down to −12 eV. A shell may have gaps between its marks, so its centre is a mean and needn't be a level. Weight in a distant band can pull a mark far out, and the centre too.", "Densities of states are of both spins, and are converged to about 5%, except beside narrow peaks and in dips. Those at the Fermi level are averaged over about 0.1 eV, so beside a steep edge they take in its tail.", "The rest of the states lies in shells that aren't named, such as most elements' outer s, or in no orbital, as between the atoms. Most metals' empty p shells aren't projected on, so their neighbours' counts and shares take in part of that weight.", "The d shell of Ac is wide enough to take in part of the neighbours' states, so its weight in the filled states and at the Fermi level can be too high.", "The f shell of Ac is empty in the free atom, so its count is mixed in from other states, and its weight in the filled states and at the Fermi level depends much on the projection.", "The values leave out spin–orbit coupling.", "The remaining notes are on the crystal's structure and ground state.", "r²SCAN can give a metal moments that are too large, or that the real one lacks, and can choose the wrong order."], "caution": "The crystal's structure or ground state is in some doubt; see the notes after the results.", "values": {"filled_shells": {"Mn 3d": {"electrons_per_atom": 5.0, "centre_eV": -4.69, "lower_mark_eV": -5.5, "upper_mark_eV": -2.0}, "Ac 6d": {"electrons_per_atom": 1.2, "centre_eV": -3.58, "lower_mark_eV": -5.2, "upper_mark_eV": -1.8}, "Ac 5f": {"electrons_per_atom": 0.4, "centre_eV": -3.06, "lower_mark_eV": -4.9, "upper_mark_eV": -1.5}, "N 2p": {"electrons_per_atom": 3.8, "centre_eV": -3.44, "lower_mark_eV": -5.1, "upper_mark_eV": -1.8}}, "states_at_the_fermi_level_per_eV_per_atom": 0.35, "mean_states_per_eV_per_atom_in_ranges_from_the_fermi_level": {"−1.5 to 0 eV": 0.096, "−0.3 to 0 eV": 0.28, "0 to 0.3 eV": 0.45, "0 to 1.5 eV": 0.34}, "shares_at_the_fermi_level_percent": {"Mn 3d": 42, "N 2p": 41, "Ac 6d": 10, "Ac 5f": 4, "the rest": 4}, "states_at_the_fermi_level_per_eV_per_atom_of_its_element": {"Mn 3d": 1.03, "Ac 6d": 0.12, "Ac 5f": 0.048, "N 2p": 0.25}}, "structure": {"cell": {"a": 5.8, "b": 5.55, "c": 7.616, "beta": 107.26}, "sites": [["Mn", "2e", 0.2185, 0.25, 0.283], ["Ac", "2e", 0.7227, 0.25, 0.9469], ["Ac", "2e", 0.7828, 0.25, 0.4705], ["N", "2e", 0.3521, 0.25, 0.5166], ["N", "2e", 0.4301, 0.25, 0.1624], ["N", "4f", 0.0318, 0.0069, 0.2262]], "relaxed_in": "r²SCAN", "starting_structure": "a calculated one from the Alexandria database"}, "ground_state": {"method": "r²SCAN", "program": "our DFT code", "energy_above_hull_meV_per_atom": 78, "magnetic_order": "ferromagnetic"}, "notes_on_the_results": {"notes": ["Within 1.5 eV of the Fermi level the density of states, per eV and atom and averaged over about 0.1 eV, is highest (0.67) at +1.35 eV. Unaveraged, it is under 0.002, as in a gap or a very light band, from about −1.58 to −0.58 eV.", "The remaining notes are on the crystal's structure and ground state.", "The crystal lies 78 meV per atom above another structure of this formula, one built by analogy with a form of Ac₂FeN₄, in space group Pnma."]}, "run_times": {"this_property": ["Our DFT code, r²SCAN single point with density of states (14 atoms, 245 k-points, 1,296-point k-mesh for the density of states, spin-polarised): 2.3 min on 16 vCPUs (AMD EPYC)."]}}